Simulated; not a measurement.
{"formula": "Cs2Sr(TeO3)2", "space_group": "R-3m", "property": "refractive index and optical absorption", "method": {"name": "r²SCAN by independent particles, moved to HSE06's gap, without excitons, local fields, phonons or spin–orbit coupling", "program": "dft", "known_error": "In our tests on 54 crystals with direct gaps over 1.2 eV, it missed the refractive index measured below the gap by 3% on average, while Abbe numbers were about a quarter too high, and absorption near the edge was often only half the measured."}, "notes": ["Local fields, which are strong in a molecule or a molecular ion, would lower the index most along its bonds, and can halve the birefringence. If p, d or f levels of Te form a band edge, spin–orbit coupling mixes them, which can brighten a weak or forbidden transition, though not one that parity forbids, and can shrink the spread between polarisations.", "Coordinates of k are in the reciprocal axes of the conventional cell.", "The remaining notes are on the crystal's structure and ground state.", "The gap in r²SCAN is typically 20 to 30% too narrow, by our tests."], "structure": {"cell": {"a": 6.303, "c": 21.24}, "sites": [["Cs", "6c", 0, 0, 0.192], ["Sr", "3a", 0, 0, 0], ["Te", "6c", 0, 0, 0.3724], ["O", "18h", 0.1545, 0.8455, 0.5903]], "relaxed_in": "r²SCAN", "starting_structure": "a calculated one, made by putting other elements into a structure from the Materials Project or the Crystallography Open Database and relaxing it with the learned potential PET-OMat"}, "values": {"refractive_index_at_long_wavelengths": 1.79, "electronic_permittivity": 3.22, "refractive_index_at_589_nm": 1.83, "refractive_index_at_589_nm_by_polarisation": {"across c": 1.88, "along c": 1.74}, "birefringence_at_long_wavelengths": 0.121, "birefringence_at_589_nm": 0.136, "abbe_number": 30, "onset_of_direct_absorption_at_1_per_μm_eV": 4.96, "onset_above_band_gap_eV": 0.12, "onset_of_direct_absorption_at_10_per_μm_eV": 4.99, "direct_absorption_at_589_nm_per_μm": 0, "efficiency_of_an_ideal_solar_cell_0.5_μm_thick_by_direct_absorption_percent": 0.0}, "ground_state": {"method": "r²SCAN", "program": "dft", "energy_above_hull_meV_per_atom": 8, "magnetic_order": "none"}, "notes_on_the_results": {"notes": ["Every transition is moved up by 0.82 eV, which makes the least direct gap 4.96 eV, as in HSE06. The band gap in HSE06 is 4.84 eV, and without phonons nothing is absorbed between the two.", "The transition across r²SCAN's least direct gap, at a point near k = (0.32, 0.34, 0.52), is weak: its Kane energy 2|p|²/m is 0.56 eV, as a mean over polarisations (0.85 across c and 0.00 along c). The first transition at that point whose mean Kane energy is 1 eV or more lies 2.02 eV higher. But absorption is strong just above that gap, so the transition across the least direct gap doesn't describe the edge.", "Some polarisation reaches 1 per μm at 4.96 eV, and at 5.08 eV all of them do, a spread of 0.12 eV. By axis, it is first reached at 4.96 eV across c and 5.08 eV along c.", "Up to 12 eV, the mean ε₂, smoothed by 0.1 eV, has 7 peaks, of which the lowest in energy and the most prominent are 2.4 at 5.4 eV, 2.4 at 5.8 eV, 3.9 at 8.8 eV and 3.6 at 10.4 eV.", "The onsets share the error of HSE06's gap. In our tests on crystals other than halides to which it gave 4 to 6 eV, HSE06 missed 14 measured band gaps by 0.4 eV on average, nearly always too narrow, and 28 edges of absorption by as much, either way."]}, "run_times": {"this_property": ["HSE06 single point with band energies (11 atoms, 25 k-points, bands at 5 k-points): 24 s on 16 vCPUs (Intel Xeon).", "r²SCAN single point with independent-particle optics (11 atoms, 108 k-points, 100 bands, k·p interpolation between the k-points): 44 s on 4 vCPUs (AMD EPYC).", "r²SCAN single point with independent-particle optics (11 atoms, 108 k-points, 1 k-point for the optics, 29 empty bands): 8 s on 4 vCPUs (AMD EPYC).", "Together these used 9.9 vCPU-minutes."]}}